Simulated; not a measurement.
{"material": "K(110) on B-ended MgB₂(10−14) (aluminium diboride structure)", "family": "metal films on borides", "design": {"metal": "K(110)", "substrate": "MgB2(10-14):B"}, "interface": "K(110) on B-ended MgB₂(10−14) (aluminium diboride structure)", "metal_structure": "bcc", "model": "A clean film on a clean face, at 0 K. It is strained to a common cell with at least six of its atoms to a layer, and never to a smaller one or a multiple of that, even where the two lattices match, so it usually meets the face at many different sites. The work of adhesion is the work to part them, or twice the metal's surface energy if that is less. The contact angle follows from it by the Young–Dupré equation.", "method": "r²SCAN+rVV10 with PAW at 450 eV, in the DFT code. The learned potential PET-MAD searched for the face's reconstruction and the film's placing, and DFT relaxed the lowest that it found, with the ceramic's lower half held and the film's outer layers rigid. There is no dipole correction. Each material's crystal and surface energy, and an insulator's band edges, were calculated once beforehand, and aren't among this design's timed runs.", "check_against_measurements": {"summary": "The work of adhesion was compared with published wetting, mostly read at second hand (Samsonov 1973, Passerone 2006 and 2007, and others). Nearly all is of liquid drops, whose works were divided by 0.78, the median ratio of the liquids' measured tensions to the calculated surface energies. On 18 pairs, changes were 1.21 J/m² off, against 1.36 for predicting none. All 18 were calculated to wet fully, though 13 were measured at over 90°, perhaps on oxidised faces. Each value is then twice the metal's surface energy, whatever the substrate. With one disputed pair, Cu on TiB₂, the method is no better than predicting no change. The height is unchecked. Those pairs are all on TiB₂, ZrB₂ and HfB₂, so the other borides are unchecked, as are films of Sb, Bi and compounds.", "properties": {"work of adhesion": {"bar": "missed, with an error in a change of 1.21 J/m² where at most 0.45 was allowed, and 55% of signs right where 80% were needed", "least_change_taken_as_resolved": "1.3 J/m²"}}}, "warnings": ["This face's ending names its highest atoms, or an ionic crystal's highest cation, which needn't make up its whole outer plane.", "To fit the cell, the film is strained by over 7% in one direction, far more than a thick film would hold. The work to part is that strained film's, while the metal's surface energy, which sets the contact angle and caps the work of adhesion, is the unstrained one."], "caution": "Some of these results are doubtful; see the notes after them.", "work_of_adhesion_J_per_m2": 0.26, "work_to_part_J_per_m2": 1.1, "work_to_part_before_sides_relax_J_per_m2": 1.21, "work_to_part_by_PET_MAD_J_per_m2": 0.82, "given_back_as_sides_relax_J_per_m2": {"film": 0.08, "ceramic": 0.03}, "contact_angle_degrees": 0, "metal_surface_energy_J_per_m2": 0.13, "ceramic_surface_energy_mean_of_both_faces_J_per_m2": 2.19, "first_layer_above_highest_ceramic_atom_angstrom": 1.61, "first_layer_to_nearest_ceramic_atom": {"K–B": {"least_angstrom": 2.87, "mean_angstrom": 3.28, "film_atoms": 7, "film_atoms_near_the_least": 6, "near_means_within_angstrom": 0.35}, "K–Mg": {"least_angstrom": 3.57, "mean_angstrom": 3.83, "film_atoms": 7, "film_atoms_near_the_least": 6, "near_means_within_angstrom": 0.35}}, "in_the_top_angstrom_of_a_cell_of_the_bare_face": "2 B", "area_angstrom2": 137.3, "film_principal_strains": [0.0647, -0.0732], "angle_as_laid_between_film_shortest_in_plane_bond_and_face_shortest_repeat_degrees": 22.1, "k_mesh": [2, 2, 1], "crystals": ["MgB₂ is indexed in P6/mmm, with a = 3.067 Å, c = 3.504 Å, as DFT relaxed it. It started from the Crystallography Open Database's entry 1000026, which PET-MAD relaxed first."], "structure_relaxed_by_PET_MAD": {"cell_angstrom": [[8.336, 8.069, 0.0], [-5.899, 10.759, 0.0], [0.0, 0.0, 32.822]], "elements": ["B", "B", "B", "B", "B", "B", "B", "B", "Mg", "Mg", "Mg", "Mg", "B", "B", "B", "B", "B", "B", "B", "B", "Mg", "Mg", "Mg", "Mg", "B", "B", "B", "B", "B", "B", "B", "B", "Mg", "Mg", "Mg", "Mg", "B", "B", "B", "B", "B", "B", "B", "B", "Mg", "Mg", "Mg", "Mg", "B", "B", "B", "B", "B", "B", "B", "B", "Mg", "Mg", "Mg", "Mg", "B", "B", "B", "B", "B", "B", "B", "B", "Mg", "Mg", "Mg", "Mg", "B", "B", "B", "B", "B", "B", "B", "B", "Mg", "Mg", "Mg", "Mg", "B", "B", "B", "B", "B", "B", "B", "B", "Mg", "Mg", "Mg", "Mg", "B", "B", "B", "B", "B", "B", "B", "B", "Mg", "Mg", "Mg", "Mg", "B", "B", "B", "B", "B", "B", "B", "B", "Mg", "Mg", "Mg", "Mg", "K", "K", "K", "K", "K", "K", "K", "K", "K", "K", "K", "K", "K", "K", "K", "K", "K", "K", "K", "K", "K", "K", "K", "K", "K", "K", "K", "K"], "positions_angstrom": [[-3.275, 7.825, 14.0], [-1.703, 5.176, 13.949], [-0.324, 2.427, 13.97], [-4.588, 10.587, 13.947], [-2.549, 6.478, 13.987], [-0.91, 3.867, 13.962], [0.61, 1.21, 13.934], [-4.13, 9.123, 13.982], [-1.549, 13.125, 12.813], [-0.077, 10.408, 12.757], [1.313, 7.711, 12.758], [2.835, 5.087, 12.776], [-4.865, 9.584, 12.542], [-3.371, 6.895, 12.544], [-1.85, 4.223, 12.543], [-0.41, 1.516, 12.55], [-4.935, 11.278, 12.319], [-3.451, 8.597, 12.352], [-1.967, 5.924, 12.332], [-0.477, 3.227, 12.327], [1.414, 13.002, 11.96], [2.872, 10.312, 11.981], [4.363, 7.657, 12.04], [-0.036, 15.716, 12.024], [-3.443, 12.103, 11.749], [-1.982, 9.405, 11.734], [-0.513, 6.715, 11.679], [0.984, 4.035, 11.715], [-2.012, 11.132, 11.52], [-0.553, 8.44, 11.464], [0.927, 5.753, 11.455], [2.419, 3.072, 11.52], [2.974, 15.621, 11.206], [4.446, 12.924, 11.237], [5.926, 10.25, 11.22], [7.391, 7.558, 11.197], [-0.507, 11.964, 10.938], [0.965, 9.267, 10.912], [2.448, 6.589, 10.923], [3.93, 3.901, 10.953], [-0.498, 13.721, 10.677], [0.973, 11.023, 10.657], [2.452, 8.334, 10.663], [3.936, 5.654, 10.684], [-3.904, 10.106, 10.349], [-2.439, 7.415, 10.338], [-0.952, 4.723, 10.325], [0.528, 2.037, 10.343], [1.002, 14.544, 10.168], [2.48, 11.848, 10.163], [3.956, 9.16, 10.179], [5.429, 6.477, 10.186], [2.48, 13.601, 9.875], [3.956, 10.912, 9.883], [5.429, 8.224, 9.893], [1.004, 16.293, 9.886], [-2.437, 12.657, 9.575], [-0.962, 9.968, 9.575], [0.513, 7.278, 9.575], [1.988, 4.588, 9.575], [3.944, 14.406, 9.298], [5.418, 11.717, 9.298], [6.893, 9.027, 9.298], [2.469, 17.096, 9.298], [-5.867, 10.776, 9.02], [-4.392, 8.086, 9.02], [-2.918, 5.397, 9.02], [-1.443, 2.707, 9.02], [0.513, 12.526, 8.743], [1.988, 9.836, 8.743], [3.462, 7.146, 8.743], [-0.962, 15.215, 8.743], [-4.398, 11.583, 8.366], [-2.923, 8.893, 8.366], [-1.448, 6.203, 8.366], [0.026, 3.514, 8.366], [-2.905, 10.652, 8.075], [-1.43, 7.962, 8.075], [0.045, 5.272, 8.075], [1.52, 2.583, 8.075], [1.997, 15.09, 7.988], [3.472, 12.4, 7.988], [4.947, 9.71, 7.988], [6.422, 7.02, 7.988], [-1.39, 11.483, 7.597], [0.085, 8.793, 7.597], [1.56, 6.103, 7.597], [3.034, 3.414, 7.597], [-1.377, 13.238, 7.342], [0.098, 10.548, 7.342], [1.573, 7.859, 7.342], [3.048, 5.169, 7.342], [-4.902, 9.561, 7.135], [-3.428, 6.871, 7.135], [-1.953, 4.181, 7.135], [-0.478, 1.492, 7.135], [0.161, 14.083, 6.784], [1.636, 11.393, 6.784], [3.11, 8.704, 6.784], [4.585, 6.014, 6.784], [1.589, 13.114, 6.537], [3.063, 10.424, 6.537], [4.538, 7.734, 6.537], [0.114, 15.804, 6.537], [-3.259, 12.208, 6.256], [-1.785, 9.518, 6.256], [-0.31, 6.828, 6.256], [1.165, 4.138, 6.256], [3.082, 13.962, 5.812], [4.557, 11.272, 5.812], [6.032, 8.582, 5.812], [1.607, 16.652, 5.812], [2.608, 15.453, 5.639], [4.082, 12.763, 5.639], [5.557, 10.074, 5.639], [7.032, 7.384, 5.639], [-0.263, 12.101, 5.5], [1.212, 9.411, 5.5], [2.687, 6.721, 5.5], [4.162, 4.032, 5.5], [4.869, 10.991, 14.954], [2.489, 7.935, 16.175], [-1.518, 6.175, 16.727], [2.555, 14.568, 14.985], [-2.073, 10.216, 15.693], [1.034, 18.216, 15.064], [1.764, 3.374, 15.75], [1.103, 0.59, 19.606], [5.157, 6.767, 19.737], [0.882, 4.9, 20.11], [4.62, 10.985, 19.712], [0.082, 9.183, 19.924], [3.776, 15.15, 19.885], [-0.387, 13.352, 18.961], [6.965, 9.789, 23.573], [2.55, 7.868, 23.573], [-1.865, 5.946, 23.573], [2.055, 12.094, 23.573], [-2.36, 10.173, 23.573], [1.561, 16.321, 23.573], [3.045, 3.641, 23.573], [1.084, 0.567, 27.322], [5.005, 6.715, 27.322], [0.59, 4.794, 27.322], [4.51, 10.942, 27.322], [0.095, 9.02, 27.322], [4.016, 15.168, 27.322], [-0.4, 13.247, 27.322]]}, "structure_relaxed_by_DFT": {"cell_angstrom": [[8.336, 8.069, 0.0], [-5.899, 10.759, 0.0], [0.0, 0.0, 32.822]], "elements": ["B", "B", "B", "B", "B", "B", "B", "B", "Mg", "Mg", "Mg", "Mg", "B", "B", "B", "B", "B", "B", "B", "B", "Mg", "Mg", "Mg", "Mg", "B", "B", "B", "B", "B", "B", "B", "B", "Mg", "Mg", "Mg", "Mg", "B", "B", "B", "B", "B", "B", "B", "B", "Mg", "Mg", "Mg", "Mg", "B", "B", "B", "B", "B", "B", "B", "B", "Mg", "Mg", "Mg", "Mg", "B", "B", "B", "B", "B", "B", "B", "B", "Mg", "Mg", "Mg", "Mg", "B", "B", "B", "B", "B", "B", "B", "B", "Mg", "Mg", "Mg", "Mg", "B", "B", "B", "B", "B", "B", "B", "B", "Mg", "Mg", "Mg", "Mg", "B", "B", "B", "B", "B", "B", "B", "B", "Mg", "Mg", "Mg", "Mg", "B", "B", "B", "B", "B", "B", "B", "B", "Mg", "Mg", "Mg", "Mg", "K", "K", "K", "K", "K", "K", "K", "K", "K", "K", "K", "K", "K", "K", "K", "K", "K", "K", "K", "K", "K", "K", "K", "K", "K", "K", "K", "K"], "positions_angstrom": [[-3.259, 7.829, 14.034], [-1.739, 5.157, 13.98], [-0.314, 2.434, 14.01], [-4.579, 10.59, 13.99], [-2.554, 6.483, 14.011], [-0.941, 3.864, 14.006], [0.59, 1.214, 13.974], [-4.092, 9.15, 14.023], [-1.631, 13.092, 12.836], [-0.134, 10.399, 12.783], [1.259, 7.69, 12.808], [2.786, 5.05, 12.798], [-4.853, 9.602, 12.583], [-3.361, 6.908, 12.576], [-1.843, 4.228, 12.572], [-0.4, 1.519, 12.585], [-4.931, 11.287, 12.349], [-3.474, 8.596, 12.379], [-1.983, 5.918, 12.355], [-0.497, 3.219, 12.36], [1.398, 12.997, 11.986], [2.861, 10.31, 11.998], [4.341, 7.645, 12.038], [-0.064, 15.7, 12.025], [-3.466, 12.093, 11.691], [-2.002, 9.399, 11.698], [-0.53, 6.707, 11.66], [0.961, 4.023, 11.679], [-2.05, 11.116, 11.492], [-0.589, 8.424, 11.468], [0.89, 5.738, 11.46], [2.378, 3.054, 11.488], [2.937, 15.609, 11.221], [4.416, 12.913, 11.23], [5.895, 10.225, 11.231], [7.364, 7.539, 11.21], [-0.507, 11.965, 10.966], [0.965, 9.271, 10.956], [2.442, 6.588, 10.961], [3.924, 3.898, 10.974], [-0.522, 13.708, 10.708], [0.953, 11.015, 10.695], [2.426, 8.325, 10.701], [3.909, 5.642, 10.712], [-3.924, 10.093, 10.342], [-2.458, 7.402, 10.337], [-0.976, 4.711, 10.327], [0.504, 2.025, 10.338], [0.993, 14.539, 10.169], [2.47, 11.846, 10.164], [3.944, 9.156, 10.173], [5.418, 6.471, 10.18], [2.462, 13.593, 9.878], [3.938, 10.903, 9.882], [5.409, 8.214, 9.888], [0.985, 16.283, 9.884], [-2.437, 12.657, 9.575], [-0.962, 9.968, 9.575], [0.513, 7.278, 9.575], [1.988, 4.588, 9.575], [3.944, 14.406, 9.298], [5.418, 11.717, 9.298], [6.893, 9.027, 9.298], [2.469, 17.096, 9.298], [-5.867, 10.776, 9.02], [-4.392, 8.086, 9.02], [-2.918, 5.397, 9.02], [-1.443, 2.707, 9.02], [0.513, 12.526, 8.743], [1.988, 9.836, 8.743], [3.462, 7.146, 8.743], [-0.962, 15.215, 8.743], [-4.398, 11.583, 8.366], [-2.923, 8.893, 8.366], [-1.448, 6.203, 8.366], [0.026, 3.514, 8.366], [-2.905, 10.652, 8.075], [-1.43, 7.962, 8.075], [0.045, 5.272, 8.075], [1.52, 2.583, 8.075], [1.997, 15.09, 7.988], [3.472, 12.4, 7.988], [4.947, 9.71, 7.988], [6.422, 7.02, 7.988], [-1.39, 11.483, 7.597], [0.085, 8.793, 7.597], [1.56, 6.103, 7.597], [3.034, 3.414, 7.597], [-1.377, 13.238, 7.342], [0.098, 10.548, 7.342], [1.573, 7.859, 7.342], [3.048, 5.169, 7.342], [-4.902, 9.561, 7.135], [-3.428, 6.871, 7.135], [-1.953, 4.181, 7.135], [-0.478, 1.492, 7.135], [0.161, 14.083, 6.784], [1.636, 11.393, 6.784], [3.11, 8.704, 6.784], [4.585, 6.014, 6.784], [1.589, 13.114, 6.537], [3.063, 10.424, 6.537], [4.538, 7.734, 6.537], [0.114, 15.804, 6.537], [-3.259, 12.208, 6.256], [-1.785, 9.518, 6.256], [-0.31, 6.828, 6.256], [1.165, 4.138, 6.256], [3.082, 13.962, 5.812], [4.557, 11.272, 5.812], [6.032, 8.582, 5.812], [1.607, 16.652, 5.812], [2.608, 15.453, 5.639], [4.082, 12.763, 5.639], [5.557, 10.074, 5.639], [7.032, 7.384, 5.639], [-0.263, 12.101, 5.5], [1.212, 9.411, 5.5], [2.687, 6.721, 5.5], [4.162, 4.032, 5.5], [4.782, 11.017, 15.006], [2.599, 7.844, 16.199], [-1.351, 6.212, 16.619], [2.566, 14.555, 15.025], [-2.055, 10.167, 15.788], [0.981, 18.161, 15.018], [1.751, 3.332, 15.837], [1.067, 0.627, 19.716], [5.13, 6.75, 19.866], [0.814, 4.909, 20.165], [4.626, 11.004, 19.728], [0.119, 9.191, 20.029], [3.934, 15.238, 19.908], [-0.379, 13.349, 19.087], [6.983, 9.791, 23.528], [2.568, 7.87, 23.528], [-1.848, 5.949, 23.528], [2.073, 12.097, 23.528], [-2.342, 10.175, 23.528], [1.578, 16.323, 23.528], [3.062, 3.643, 23.528], [1.102, 0.569, 27.276], [5.023, 6.717, 27.276], [0.607, 4.796, 27.276], [4.528, 10.944, 27.276], [0.113, 9.023, 27.276], [4.034, 15.171, 27.276], [-0.382, 13.249, 27.276]]}, "work_of_adhesion_is_capped": "The calculated work to part is larger than the metal's own work of cohesion, so the work of adhesion is the latter. The work to part is the interface's, and a margin of under about 0.1 J/m² doesn't settle which would break first.", "notes_on_the_results": {"warnings": ["The first layer's atoms have moved sideways against one another by 1.4 Å in rms, so that layer has turned or rearranged under the rest of the film, and the results are for that structure. In PET-MAD this placing takes 0.82 J/m² to part, against a median of 0.79 for all 16."]}, "run_times": ["search of a film's placings with PET-MAD (148 atoms): 144 s on 16 vCPUs (AMD EPYC).", "r²SCAN+rVV10 relaxation of a slab, 5 runs (28 to 148 atoms): 52 to 431 s each on 16 vCPUs (AMD EPYC, Intel Xeon)."]}